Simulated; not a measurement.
{"formula": "Ga2O3", "space_group": "R-3c", "property": "a dopant's or impurity's charge states, levels and formation energy", "of": {"defect": "interstitial C"}, "series": ["Guests between the atoms in Ga2O3 (R-3c)", "C between the atoms in different crystals"], "results": {"r²SCAN": {"method": {"name": "r²SCAN supercell at one k-point, searched from several starting structures in PBEsol, corrected for its size, and set against HSE06's band edges, with the energies of the states that are stable or nearly so from a larger supercell of 190 atoms", "program": "VASP 6.6.1 for the supercells and the alignment of the band edges, and our DFT code for the host's permittivities, gap in HSE06 and competing phases, with our own scripts for the search, the relaxations and the size correction", "known_error": "As it's run here, against 10 measured levels of interstitials (all in Si or Ge), this method was 0.08 eV off on average, or 7% of the gap (18% at worst), where guessing mid-gap is 27% off. Any that it didn't find in the gap (2) count as at its edge. That passed our mark. The tests of the method as it's run here weren't blind: the calculation, and our rules for which values count, were refined after results on those cases had been seen, though nothing was fitted to them. Formation energies were checked only for 8 interstitial 3d metals in Si, and were 0.43 eV (16%) from measured ones on average, and mostly too low.", "formation_energies": "They are VASP's, all lowered by 0.32 eV, which is our DFT code's difference from it on single points at a charge of +4, each with its own elements. That is because VASP's PAW files here are lighter. The codes' difference can change with the guest's valence and bonds, so at another charge most of that shift may not apply."}, "values": {"host_band_gap_in_HSE06_eV": 4.64, "stable_charges": [4, 2, -1, -2], "further_charges_may_be_stable": true, "transition_levels": [{"charges": "+4/+2", "above_valence_band_eV": 3.12, "below_conduction_band_eV": 1.52}, {"charges": "+2/-1", "above_valence_band_eV": 4.03, "below_conduction_band_eV": 0.6}, {"charges": "-1/-2", "above_valence_band_eV": 4.59, "below_conduction_band_eV": 0.04}], "formation_energy_with_fermi_level_at_valence_band_top_eV": {"+4": -7.54, "+2": -1.3, "0": 6.77, "-1": 10.79, "-2": 15.39}, "formation_energy_with_fermi_level_in_mid_gap_eV": 1.74, "growth_for_these_energies": {"favours_the_defect": "most", "chemical_potentials_from_elements_at_0_K_eV": {"C": 0.0}, "in_equilibrium_with": ["elemental C"]}, "unpaired_electrons": {"+4": 0, "+2": 0, "-1": 1, "-2": 0}, "capture_of_a_carrier": {"charge_before": -1, "captures": "hole", "zero_phonon_line_eV": 4.03, "relaxation_energy_eV": 1.38, "mean_phonon_energy_meV": 75, "huang_rhys_factor": 18.4, "classical_barrier_to_nonradiative_capture_eV": 1.28, "emission_peak_if_radiative_eV": 2.65, "emission_width_at_300_K_eV": 0.8}}, "bader_charges": {"method": "Bader's partition of r²SCAN's density in our DFT code, on VASP's structures and spins, in units of e. They are usually much smaller than formal charges.", "by_the_cell's_charge": {"+4": {"guest": 2.32, "nearest_neighbours": [{"element": "O", "count": 3, "mean_charge": -1.25, "in_the_perfect_crystal": -1.34}]}, "+2": {"guest": 1.01, "nearest_neighbours": [{"element": "O", "count": 3, "mean_charge": -1.22, "in_the_perfect_crystal": -1.34}]}, "−1": {"guest": -0.36, "nearest_neighbours": [{"element": "O", "count": 1, "mean_charge": -1.22, "in_the_perfect_crystal": -1.34}]}, "−2": {"guest": -0.73, "nearest_neighbours": [{"element": "O", "count": 1, "mean_charge": -1.22, "in_the_perfect_crystal": -1.34}]}}}, "second_code": {"method": "Our DFT code repeated the stable states in r²SCAN as single points on VASP's structures and spins, with its own PAW files and its own energies of the elements. It then searched each for a lower electronic state, with the spin free and the atoms held. The structures, the band edges, any change in a larger supercell and any hydrogen-like estimate are taken from the first calculation, so those aren't checked.", "levels_above_valence_band": {"(+2/−1)": {"VASP_eV": 4.03, "dft_eV": 4.05, "difference_as_percent_of_the_gap": 0.4}, "(−1/−2)": {"VASP_eV": 4.59, "dft_eV": 4.56, "difference_as_percent_of_the_gap": -0.7}}, "formation_energy_from_the_elements_in_mid_gap": {"dft_eV": 1.74, "difference_as_percent": -15.6}, "search_by_charge": {"+4": "It found no state more than 0.05 eV lower.", "+2": "It found no state more than 0.05 eV lower.", "−1": "It found no state more than 0.05 eV lower.", "−2": "It found no state more than 0.05 eV lower."}}, "g0w0": {"method": "Our DFT code ran G₀W₀ from r²SCAN, without spin–orbit coupling, on the host's own cell, with a k-mesh of 3×3×3, and on the defect's closed shells, with the supercell's 80 sites and one k-point. A closed shell's quasiparticle gives the level with the atoms held, and our own code corrects that for the cell's size, taking its charge as a point. VASP's energy of the relaxation that follows is added where an electron leaves, and subtracted where one arrives. A level that takes several electrons at once is the mean of its steps. These levels weren't converged in the cell's size or checked against measurements, and a d or f level can depend strongly on the functional from which G₀W₀ starts.", "host's_gap_eV": 5.32, "levels": {"(−1/−2)": {"r²SCAN's_level_as_percent_of_HSE06's_gap": 99, "G₀W₀'s_level_above_its_valence_band_eV": 4.8, "as_percent_of_its_gap": 90, "steps": [{"from_charge": -2, "to_charge": -1, "G₀W₀'s_level_with_the_atoms_held_eV": 3.57, "r²SCAN's_relaxation_energy_eV": 1.31, "change_in_a_larger_supercell_eV": -0.08}]}}}}, "HSE06": {"method": {"name": "HSE06 supercell at one k-point, with the atoms relaxed from where r²SCAN left them after a search in PBEsol, and corrected for its size, with r²SCAN's changes of energy in a larger supercell of 190 atoms", "program": "Our DFT code, after the semilocal runs in VASP 6.6.1, with our own scripts for the search, the relaxations and the size correction", "known_error": "As it's run here, against 9 measured levels of interstitials (all in Si or Ge), this method was 0.13 eV off on average, or 12% of the gap (28% at worst), where guessing mid-gap is 26% off. Any that it didn't find in the gap (2) count as at its edge. That missed our pass mark, since it lacked over a fifth of the levels. It gave no value for 1 more. The tests of the method as it's run here weren't blind: the calculation, and our rules for which values count, were refined after results on those cases had been seen, though nothing was fitted to them."}, "values": {"host_band_gap_eV": 4.64, "stable_charges": null, "transition_levels": [{"charges": "+4/+2", "above_valence_band_eV": null, "below_conduction_band_eV": null}, {"charges": "+2/-1", "above_valence_band_eV": null, "below_conduction_band_eV": null}, {"charges": "-1/-2", "above_valence_band_eV": null, "below_conduction_band_eV": null}]}}, "DD-RSH-CAM": {"method": {"name": "DD-RSH-CAM supercell at one k-point, with the atoms relaxed from where r²SCAN left them after a search in PBEsol, and corrected for its size, with r²SCAN's changes of energy in a larger supercell of 190 atoms", "program": "Our DFT code, after the semilocal runs in VASP 6.6.1, with our own scripts for the search, the relaxations and the size correction", "known_error": "As it's run here, against 9 measured levels of interstitials (all in Si or Ge), this method was 0.23 eV off on average, or 20% of the gap (54% at worst), and mostly too high, where guessing mid-gap is 26% off. Any that it didn't find in the gap (2) count as at its edge. That missed our pass mark, since it lacked over a fifth of the levels. It gave no value for 1 more. The tests of the method as it's run here weren't blind: the calculation, and our rules for which values count, were refined after results on those cases had been seen, though nothing was fitted to them."}, "values": {"host_band_gap_eV": 5.89, "stable_charges": null, "transition_levels": [{"charges": "+4/+2", "above_valence_band_eV": null, "below_conduction_band_eV": null}, {"charges": "+2/-1", "above_valence_band_eV": null, "below_conduction_band_eV": null}, {"charges": "-1/-2", "above_valence_band_eV": null, "below_conduction_band_eV": null}]}}}, "formation_energy_from_the_elements_in_mid_gap": {"about": "The guest comes from its element at 0 K, and any atom that it replaces returns to its own, so no compound limits their chemical potentials. The Fermi level is in the middle of HSE06's gap, and each method has its own lowest charge there. The elements have r²SCAN's structures and magnetic orders in each method, but for weak moments and moves worth under 0.05 eV, and any change that r²SCAN found in a larger supercell is added in each. Unless it's noted otherwise, the r²SCAN and rev-vdW-DF2 values are VASP's, shifted by our DFT code's difference from it on single points in r²SCAN. The HSE06 value comes from the same code and supercells as its levels, with no dispersion forces. The rev-vdW-DF2 value comes from single points in VASP on r²SCAN's structures and spins, at each charge within 0.5 eV of the lowest in r²SCAN. HSE06's and rev-vdW-DF2's formation energies haven't been checked against measurements. The shift of VASP's values is 0.32 eV downwards.", "r²SCAN": {"program": "VASP, shifted towards our DFT code", "charge": 4, "energy_eV": 1.74}, "HSE06": {"program": "our DFT code", "charge": 4, "energy_eV": 1.42, "by_charge_with_fermi_level_at_valence_band_top_eV": {"+4": -7.85}}, "rev-vdW-DF2": {"program": "VASP, shifted towards our DFT code", "charge": 4, "energy_eV": 1.54}, "agreement": {"on_the_sign": "they agree", "spread_eV": 0.32, "spread_as_percent_of_the_mean_size": 20}}, "explaining_quantities": {"about": "These are for the first supercell, and the charges that came out stable, except those whose energy is only an estimate. Each functional relaxes from the last one's structure, and stops once it's predicted to gain under 8 meV more (16 in r²SCAN, after its first step), so distances may be a few hundredths of an Å off its own minimum, or still the last one's. One k-point can split bonds that should be equal, by as much as 6% for a soft centre in a narrow gap, and so a splitting of that size doesn't show a real distortion. A guest's move off its site may be false too. Orbitals are Kohn–Sham ones at the supercell's one k-point, which misses the band edges, and count from that functional's own valence-band top with no correction for the cell's charge, so they aren't transition levels. The nearest atoms needn't all be bonded.", "host_band_edges_on_r²SCAN's_structure_with_the_mean_potentials_aligned": {"r²SCAN": {"valence_band_top_eV": 0.0, "conduction_band_bottom_eV": 3.54}, "HSE06": {"valence_band_top_eV": -0.8, "conduction_band_bottom_eV": 3.83}}, "host_static_permittivity_in_r²SCAN_principal_values": [12.3, 12.3, 18.1], "r²SCAN": {"moments_and_shares": "within VASP's atomic spheres", "by_charge": {"+4": {"nearest_atoms_Å": {"O": [1.3, 1.3, 1.3, 2.88]}, "largest_move_of_a_host_atom_Å": 1.51, "the_cell's_moment_μB": 0, "highest_filled_orbital": {"eV": -0.15, "percent_on_the_guest": 0}, "lowest_empty_orbital": {"eV": 4.42, "percent_on_the_guest": 3}}, "+2": {"nearest_atoms_Å": {"O": [1.45, 1.45, 1.45], "Ga": [1.9]}, "largest_move_of_a_host_atom_Å": 0.91, "the_cell's_moment_μB": 0, "highest_filled_orbital": {"eV": 1.23, "percent_on_the_guest": 23}, "lowest_empty_orbital": {"eV": 4.54, "percent_on_the_guest": 1}}, "-1": {"nearest_atoms_Å": {"O": [1.35], "Ga": [1.91, 1.99, 2.09]}, "largest_move_of_a_host_atom_Å": 1.17, "the_cell's_moment_μB": 1, "moment_on_the_guest_μB": 0.28, "highest_filled_orbital": {"eV": 2.6, "percent_on_the_guest": 26}, "lowest_empty_orbital": {"eV": 4.12, "percent_on_the_guest": 21}}, "-2": {"nearest_atoms_Å": {"O": [1.45], "Ga": [1.9, 1.92, 1.99]}, "largest_move_of_a_host_atom_Å": 1.4, "the_cell's_moment_μB": 0, "highest_filled_orbital": {"eV": 2.91, "percent_on_the_guest": 22}, "lowest_empty_orbital": {"eV": 4.92, "percent_on_the_guest": 1}}}}, "HSE06": {"moments_and_shares": "Hirshfeld's and Voronoi's, in our DFT code", "by_charge": {"+4": {"is_settled": false, "nearest_atoms_Å": {"O": [1.29, 1.29, 1.29, 2.89]}, "largest_move_of_a_host_atom_Å": 1.51, "the_cell's_moment_μB": 0, "highest_filled_orbital": {"eV": -0.16, "percent_on_the_guest": 0}, "lowest_empty_orbital": {"eV": 5.57, "percent_on_the_guest": 2}}, "+2": {"is_settled": false, "nearest_atoms_Å": {"O": [1.43, 1.44, 1.44], "Ga": [1.91]}, "largest_move_of_a_host_atom_Å": 0.88, "the_cell's_moment_μB": 0, "highest_filled_orbital": {"eV": 1.45, "percent_on_the_guest": 30}, "lowest_empty_orbital": {"eV": 5.68, "percent_on_the_guest": 1}}, "-1": {"is_settled": false, "nearest_atoms_Å": {"O": [1.33], "Ga": [1.92, 1.99, 2.1]}, "largest_move_of_a_host_atom_Å": 1.12, "the_cell's_moment_μB": 1, "moment_on_the_guest_μB": 0.38, "highest_filled_orbital": {"eV": 2.86, "percent_on_the_guest": 39}, "lowest_empty_orbital": {"eV": 5.28, "percent_on_the_guest": 32}}, "-2": {"is_settled": false, "nearest_atoms_Å": {"O": [1.42], "Ga": [1.9, 1.91, 1.99]}, "largest_move_of_a_host_atom_Å": 1.32, "the_cell's_moment_μB": 0, "highest_filled_orbital": {"eV": 3.07, "percent_on_the_guest": 34}, "lowest_empty_orbital": {"eV": 6.03, "percent_on_the_guest": 1}}}}, "DD-RSH-CAM": {"moments_and_shares": "Hirshfeld's and Voronoi's, in our DFT code", "by_charge": {"+4": {"is_settled": false, "nearest_atoms_Å": {"O": [1.28, 1.28, 1.28, 2.91]}, "largest_move_of_a_host_atom_Å": 1.53, "the_cell's_moment_μB": 0, "highest_filled_orbital": {"eV": -0.18, "percent_on_the_guest": 0}, "lowest_empty_orbital": {"eV": 6.9, "percent_on_the_guest": 1}}, "+2": {"is_settled": false, "nearest_atoms_Å": {"O": [1.42, 1.43, 1.43], "Ga": [1.9]}, "largest_move_of_a_host_atom_Å": 0.89, "the_cell's_moment_μB": 0, "highest_filled_orbital": {"eV": 1.66, "percent_on_the_guest": 32}, "lowest_empty_orbital": {"eV": 7.01, "percent_on_the_guest": 1}}, "-1": {"is_settled": false, "nearest_atoms_Å": {"O": [1.32], "Ga": [1.93, 1.99, 2.1]}, "largest_move_of_a_host_atom_Å": 1.1, "the_cell's_moment_μB": 1, "moment_on_the_guest_μB": 0.4, "highest_filled_orbital": {"eV": 3.17, "percent_on_the_guest": 32}, "lowest_empty_orbital": {"eV": 6.81, "percent_on_the_guest": 28}}, "-2": {"is_settled": false, "nearest_atoms_Å": {"O": [1.41], "Ga": [1.91, 1.92, 1.99]}, "largest_move_of_a_host_atom_Å": 1.28, "the_cell's_moment_μB": 0, "highest_filled_orbital": {"eV": 3.43, "percent_on_the_guest": 37}, "lowest_empty_orbital": {"eV": 7.36, "percent_on_the_guest": 1}}}}}, "structure": {"host": {"relaxed_in": "r²SCAN", "relaxed_by": "our DFT code", "cell": {"a": 4.986, "c": 13.444}, "sites": [["Ga", "12c", 0, 0, 0.1446], ["O", "18e", 0.3036, 0, 0.25]], "starting_structure": "a measured one from the Crystallography Open Database"}, "defect_in_r²SCAN": {"supercell_vectors_Å": [[-4.986, -8.635, 0.0], [-9.971, 0.0, 0.0], [-4.986, -2.878, -8.962]], "the_16_nearest_atoms_from_the_guest_by_charge_Å": {"+4": [["O", 0.65, 1.12, 0.0], ["O", -1.3, 0.0, 0.0], ["O", 0.65, -1.13, 0.0], ["O", -0.98, 1.46, -2.28], ["O", 1.75, -0.12, 2.28], ["O", 1.75, 0.12, -2.29], ["O", -0.77, 1.57, 2.29], ["O", -0.98, -1.46, 2.28], ["O", -0.77, -1.58, -2.28], ["Ga", 0.0, 0.0, -2.93], ["Ga", 0.0, 0.0, 2.93], ["Ga", -0.06, 2.86, 0.91], ["Ga", -2.45, -1.48, 0.91], ["Ga", 2.5, 1.38, -0.91], ["Ga", 2.51, -1.38, 0.91], ["Ga", -2.45, 1.48, -0.91]], "+2": [["O", -1.33, 0.07, 0.56], ["O", 0.61, -1.19, 0.56], ["O", 0.73, 1.12, 0.56], ["Ga", 0.0, 0.0, -1.9], ["Ga", 0.01, 0.0, 2.4], ["O", -1.03, 1.54, -1.91], ["O", -0.81, -1.67, -1.91], ["O", 1.85, 0.13, -1.92], ["Ga", -2.46, 1.46, -0.44], ["Ga", -0.03, -2.86, -0.44], ["Ga", 2.5, 1.4, -0.44], ["Ga", -2.47, -1.47, 1.29], ["Ga", -0.03, 2.88, 1.29], ["Ga", 2.51, -1.41, 1.29], ["O", -1.0, -1.48, 2.73], ["O", -0.78, 1.62, 2.73]], "-1": [["O", 0.56, -1.13, -0.49], ["Ga", 1.05, 1.37, -0.81], ["Ga", -1.38, -0.23, 1.42], ["Ga", -1.52, -0.13, -1.43], ["Ga", 1.17, -1.92, 1.0], ["O", -2.3, 1.17, 0.0], ["O", -0.53, 1.27, -2.35], ["O", -2.24, -1.55, -0.02], ["O", -0.72, 1.4, 2.32], ["O", -0.43, -1.73, 2.29], ["O", 1.8, -0.4, 2.28], ["O", 0.25, 2.92, 0.03], ["O", 1.85, -0.01, -2.3], ["O", 2.81, 1.09, 0.02], ["O", -0.81, -1.77, -2.32], ["Ga", -1.46, 2.65, 0.86]], "-2": [["O", 0.69, -1.19, -0.45], ["Ga", 1.13, 1.42, -0.55], ["Ga", -1.41, 0.03, -1.3], ["Ga", -1.3, -0.15, 1.5], ["Ga", 1.23, -1.75, 1.15], ["O", -2.25, 1.31, 0.24], ["O", -2.22, -1.52, 0.22], ["O", -0.46, 1.44, -2.23], ["O", -0.82, -1.7, -2.19], ["O", 1.97, 0.11, -2.14], ["O", -0.65, 1.49, 2.48], ["O", -0.36, -1.62, 2.46], ["O", 0.32, 3.0, 0.22], ["O", 1.87, -0.28, 2.45], ["Ga", 1.04, -1.49, -2.57], ["O", 2.91, 1.2, 0.23]]}}}, "notes": {"on all the methods": ["Charges from +4 to −2 were calculated, in a supercell of 80 atoms whose images lie 10.0 Å apart. There, at one mean-value k-point, away from Γ, VASP relaxed 110 defect structures with PBEsol, and then, with r²SCAN, the best at each charge that the defect held. A relaxation stops, often at its first step in the second functional, once it is predicted to gain under 4 meV more in the first or 8 meV in the second (16 after its first step), and that gain is counted. One that runs out of steps may have up to 50 meV left. The size correction (after Kumagai and Oba) uses a static permittivity of 12.3 to 18.1 by axis. Of the structures in PBEsol, 60 began from random places, at charges of +4, +2, 0, −1 and −2, and eight of these came to no usable end. Where PBEsol left other forms near the best there, the lowest few were relaxed in r²SCAN too. Last, 17 in PBEsol began from the best structure of a nearby charge. That stage found no clearly lower state that is counted. Since the first supercell's size can decide between close structures, one more of them, at a charge of −2, was relaxed in r²SCAN in a larger one too. No clearly lower state came of that.", "Only its likeliest places and some random ones were calculated, so a lower one may have been missed.", "A guest that takes a host atom's site, and leaves that atom between the others, can count as this defect too, but the search often misses such forms. The values aren't compared with those of the two as separate defects, which may cost less.", "Only the nearest neighbours are listed, so longer bonds may be left out.", "Every value leaves out spin–orbit coupling, which in r²SCAN hardly changes the host's gap.", "The host was relaxed with its symmetry kept. On a coarser k-mesh that both codes took, VASP's gap with the supercell's PAW files differs from our DFT code's in HSE06 by −0.019 eV (−0.4%), and in DD-RSH-CAM by −0.041 eV (−0.7%). The conduction-band bottom is set by our DFT code's gap, so depths below it from VASP's cells would change by as much against VASP's own.", "DD-RSH-CAM's share of exact exchange comes from the electronic permittivity in r²SCAN, and wasn't made self-consistent. Fitted to the screening in the random-phase approximation on r²SCAN's bands, its inverse range is 1.53 Å⁻¹.", "The search can still miss a lower structure. In 91 settled defects of a random sample, twelve further random starting structures at each charge that they held lowered the least energy at some Fermi level by over 0.1 eV in 11, in r²SCAN's first supercell. The median of those falls was 0.4 eV (17% of the gap), and the largest 1.9 eV. Counting unstable charges too, 27 of 424 states fell by over 0.1 eV. This record's values include no such further random structures.", "To scale any error here, 0.1 eV is 2.2% of this crystal's gap in HSE06. The tests and other runs of ours that the methods' notes cite mostly used earlier builds of the programs."], "on r²SCAN": ["Aligned by the mean electrostatic potential, HSE06's valence-band top lies 0.80 eV below r²SCAN's, and its conduction-band bottom 0.29 eV above r²SCAN's, whose gap is 3.54 eV with the supercell's settings. Unless it is said below, a deep level stays put while those edges move, so its depth changes by that edge's shift.", "With r²SCAN, VASP also relaxed the states that are stable or nearly so in a larger supercell, of 190 atoms whose images lie 13.3 Å apart, and corrected them likewise. That changed their energies by −0.20 eV at +4, −0.19 eV at +2, −0.06 eV at +1, −0.06 eV at 0, −0.12 eV at −1 and −0.20 eV at −2. The results include those changes, while the structures and the relaxation that follows a capture are the first cell's. Any other charge takes the change of the nearest one that was repeated. Counting from the valence-band top, the first cell alone gave (+4/+2) unsettled at 3.11 eV; (+2/0) at 3.97 eV; (0/−1) at 4.09 eV. A still larger cell might move the formation energy by up to as much again, either way.", "The level (+4/+2) is where those two charges cross, but the charge +3 may be stable between them, since the search for a trapped electron found, as its lowest, one that has at most a quarter of its orbital on any one atom, and whose depth this method can't give. Such a carrier can still be a small polaron that one atom shares with its neighbours. By r²SCAN or r²SCAN+rVV10, with the self-interaction taken out, most that we examined had over two thirds of their orbital on seven atoms. The charge of +2 may not be stable at all, since the state at a charge of +3 may lie lower. The level (+2/−1) takes more than one electron at once (negative U), and there the charge +1 lies 0.53 eV higher by a hydrogen-like estimate and 0 lies 0.01 eV higher.", "At a charge of +2, it has 3 O at 1.45 Å, and one Ga atom has moved 0.9 Å away from it. At a charge of +4, it has 3 O at 1.30 Å, and 2 Ga atoms have moved 1.5 Å away from it. At a charge of −1, with one unpaired electron and 75% of the atoms' spin on one C, one O and one Ga, it has 1 O at 1.35 Å, and one O atom has moved 1.2 Å away from it. At a charge of −2, it has 1 O at 1.45 Å, and one O atom has moved 1.4 Å away from it.", "At a charge of −1 the defect can capture a hole from the valence-band top, which frees 4.03 eV. The atoms then move, by 2.8 amu^½ Å in mass-weighted distance, and give 1.38 eV to phonons, so the emission peaks at 2.65 eV. Of that relaxation, 0.38 eV is the correction for the cell's size, mostly for the ions' polarisation beyond it. The motion and its forces are only those within the cell. By the forces that set off that motion, the phonons' mean energy is 75 meV, and so the Huang–Rhys factor is 18. That makes the band 0.75 eV wide at half its height in the cold, and 0.80 eV at 300 K. The two states' parabolas cross 1.3 eV up, which is the classical barrier to capture without light. Any error in HSE06's gap passes into these energies. This capture is at the level (0/−1), 4.03 eV above the valence-band top and 0.61 eV below the conduction-band bottom. That isn't among the levels above, since the state at a charge of 0 misses being stable by 0.01 eV where it comes nearest. In that state, it has 1 O at 1.29 Å, and one O atom has moved 0.9 Å away from it. Stiff modes rule the phonons' mean energy, so the Huang–Rhys factor is a lower bound. The hole is taken from its band's edge, though by this method it first traps itself in this crystal, by 0.56 eV, which would lower the zero-phonon line by as much. In our tests of an earlier version of this method in GaN, emission peaks were 0.15 to 0.9 eV too low, or 4 to 26% of its gap.", "That near the conduction-band bottom, and at so high a charge, (−1/−2) may not lie in the gap at all, given the error of the correction for the cell's size.", "These further numbers aren't settled. A state at a charge of +3 isn't counted, since a carrier might trap itself more deeply. If it is counted, then by r²SCAN's own states, at +4, +3, +2, +1, 0, −1 and −2, the metastable (+4/+3) lies 0.64 eV below the conduction-band bottom. At a charge of +3 the search for a trapped electron found one that is bound by 1.40 eV, but only 24% of it lies on its leading atom. The distortion that traps the electron costs 2.65 eV, so that its light would peak at 0.59 eV.", "With the Fermi level less than 1.88 eV above the valence-band top its energy is below zero, so it would form until it had pushed the Fermi level back.", "The size correction reaches 2.4 eV in the first supercell, so the energy at a charge of +4 is less sure. The level (−1/−2) lies inside r²SCAN's own conduction band, and would leave the gap if it moved with that edge to HSE06's. HSE06 often makes so wide a gap too narrow, by a few tenths of an eV or, in the widest, by over 2 eV, so levels may lie further from one edge or both than is given, and one just inside the true gap may be missed. The edges' error also passes into the formation energies of charged states, and of those with a shallow or localised carrier.", "The chemical potentials rest on energies at 0 K in r²SCAN, by our DFT code, of the elements, the host and any competing phases, each relaxed within its symmetry and searched for lower magnetic states in small cells. Those phases were picked from lists of known and predicted crystals by earlier calculations and learned potentials' estimates, so one may have been missed. Unmeasured cells that seem to be only the host with a little of the guest weren't counted."], "on HSE06": ["Our DFT code then relaxed the perfect cell and seven of the defect's structures in HSE06, on the same lattice. The perfect cell's atoms hardly moved. The valence-band top and the gap of 4.64 eV are HSE06's by our DFT code for the crystal's own cell, whose atoms were relaxed likewise, but on a k-mesh and with its symmetry kept. That hardly changed the gap.", "At each structure's end our DFT code searched for a lower electronic state, with the net spin free. The atoms were held in that search, so it can miss a state that is lower only once they have moved. For the states that count it found none more than 0.03 eV lower.", "With r²SCAN, VASP also relaxed the states that are stable or nearly so in a larger supercell, of 190 atoms whose images lie 13.3 Å apart, and corrected them likewise. That changed their energies by −0.20 eV at +4, −0.19 eV at +2, −0.06 eV at +1, −0.06 eV at 0, −0.12 eV at −1 and −0.20 eV at −2. HSE06 wasn't run in that cell, and its energies at those charges are given the same changes. Any other charge takes the change of the nearest one that was repeated.", "As the Fermi level rises through the gap, the defect's charge seems to go from +4 to +2, then −1, then −2. (+4/+2) isn't settled: at a charge of +3, the search for a trapped electron found, as its lowest, one that has at most a quarter of its orbital on any one atom, and whose depth this method can't give. Such a carrier can still be a small polaron that one atom shares with its neighbours. By r²SCAN or r²SCAN+rVV10, with the self-interaction taken out, most that we examined had over two thirds of their orbital on seven atoms. Whatever that state's energy, the charges +4 and +2 cross 3.21 eV above the valence-band top and 1.43 eV below the conduction-band bottom. The charge of +2 may not be stable at all, since the state at a charge of +3 may lie lower. (+2/−1) isn't settled, and came out 4.15 eV above the valence-band top and 0.49 eV below the conduction-band bottom. It takes more than one electron at once (negative U), and there the charge +1 lies 0.42 eV higher by a hydrogen-like estimate and 0 lies 0.07 eV higher. (−1/−2) isn't settled, and came out 4.47 eV above the valence-band top and 0.17 eV below the conduction-band bottom.", "Counting from the valence-band top, the study from r²SCAN's energies, in the same gap, has (+4/+2) unsettled at 3.11 eV; (+2/−1) at 4.03 eV; (−1/−2) at 4.59 eV.", "At a charge of +2, it has 3 O at 1.44 Å, and one Ga atom has moved 0.9 Å away from it. At a charge of +4, it has 3 O at 1.29 Å, and 2 Ga atoms have moved 1.5 Å away from it. At a charge of −1, with one unpaired electron and 61% of the atoms' spin on one C and one O, it has 1 O at 1.33 Å, and one O atom has moved 1.1 Å away from it. At a charge of −2, it has 1 O at 1.42 Å, and one O atom has moved 1.3 Å away from it.", "The defect's own relaxation in HSE06 gained 0.04 eV at +4, 0.05 eV at +2, 0.04 eV at +1, 0.04 eV at 0, 0.05 eV at −1 and 0.07 eV at −2.", "The following capture's numbers are only for information, and aren't settled, since one of its two states isn't counted as stable. At a charge of −1 the defect can capture a hole from the valence-band top, which frees 4.08 eV. The atoms then move, by 2.7 amu^½ Å in mass-weighted distance, and give 1.47 eV to phonons, so the emission peaks at 2.60 eV. Of that relaxation, 0.38 eV is the correction for the cell's size, mostly for the ions' polarisation beyond it. The motion and its forces are only those within the cell. By the forces that set off that motion, the phonons' mean energy is 86 meV, and so the Huang–Rhys factor is 17. That makes the band 0.84 eV wide at half its height in the cold, and 0.87 eV at 300 K. The two states' parabolas cross 1.1 eV up, which is the classical barrier to capture without light. Any error in HSE06's gap passes into these energies. This capture is at the level (0/−1), 4.08 eV above the valence-band top and 0.56 eV below the conduction-band bottom. That isn't among the levels above, since the state at a charge of 0 misses being stable by 0.07 eV where it comes nearest. In that state, it has 1 O at 1.27 Å, and one O atom has moved 0.9 Å away from it.", "That near the conduction-band bottom, and at so high a charge, (−1/−2) may not lie in the gap at all, given the error of the correction for the cell's size.", "These further numbers aren't settled. A state at a charge of +3 isn't counted, since a carrier is held only weakly or loosely, and a distortion that wasn't calculated might trap it. If it is counted, then by HSE06's own states, at +4, +3, +2, +1, 0, −1 and −2, the metastable (+4/+3) lies 0.48 eV below the conduction-band bottom, and the uncounted state at a charge of +3 misses being stable by 0.95 eV.", "HSE06 often makes so wide a gap too narrow, by a few tenths of an eV or, in the widest, by over 2 eV, so levels may lie further from one edge or both than is given, and one just inside the true gap may be missed."], "on DD-RSH-CAM": ["Our DFT code then relaxed the perfect cell and seven of the defect's structures in DD-RSH-CAM, on the same lattice. The perfect cell's atoms moved by up to 0.01 Å, which gained 0.00 eV, and the defect's structures were given the same moves beforehand. The valence-band top and the gap of 5.89 eV are DD-RSH-CAM's by our DFT code for the crystal's own cell, whose atoms were relaxed likewise, but on a k-mesh and with its symmetry kept. That hardly changed the gap. DD-RSH-CAM's share of exact exchange falls from 100% at short range to 25% at long range, which is the inverse of the crystal's electronic permittivity, and is half way between at 0.3 Å.", "At each structure's end our DFT code searched for a lower electronic state, with the net spin free. The atoms were held in that search, so it can miss a state that is lower only once they have moved. For the states that count it found none more than 0.03 eV lower.", "With r²SCAN, VASP also relaxed the states that are stable or nearly so in a larger supercell, of 190 atoms whose images lie 13.3 Å apart, and corrected them likewise. That changed their energies by −0.20 eV at +4, −0.19 eV at +2, −0.06 eV at +1, −0.06 eV at 0, −0.12 eV at −1 and −0.20 eV at −2. DD-RSH-CAM wasn't run in that cell, and its energies at those charges are given the same changes. Any other charge takes the change of the nearest one that was repeated.", "As the Fermi level rises through the gap, the defect's charge seems to go from +4 to +2, then −1, then −2. (+4/+2) isn't settled: at a charge of +3, the search for a trapped electron found, as its lowest, one that has at most a quarter of its orbital on any one atom, and whose depth this method can't give. Such a carrier can still be a small polaron that one atom shares with its neighbours. By r²SCAN or r²SCAN+rVV10, with the self-interaction taken out, most that we examined had over two thirds of their orbital on seven atoms. Whatever that state's energy, the charges +4 and +2 cross 4.16 eV above the valence-band top and 1.73 eV below the conduction-band bottom. The charge of +2 may not be stable at all, since the state at a charge of +3 may lie lower. (+2/−1) isn't settled, and came out 5.09 eV above the valence-band top and 0.80 eV below the conduction-band bottom. It takes more than one electron at once (negative U), and there the charge +1 lies 0.55 eV higher and 0 lies 0.07 eV higher. (−1/−2) isn't settled, and came out 5.45 eV above the valence-band top and 0.45 eV below the conduction-band bottom.", "Counting from the valence-band top, the study from r²SCAN's energies, in HSE06's gap of 4.6 eV, has (+4/+2) unsettled at 3.11 eV; (+2/−1) at 4.03 eV; (−1/−2) at 4.59 eV. That puts (+2/−1) 0.60 eV and (−1/−2) 0.05 eV below HSE06's conduction-band bottom.", "At a charge of +2, it has 3 O at 1.43 Å, and one Ga atom has moved 0.9 Å away from it. At a charge of +4, it has 3 O at 1.28 Å, and 2 Ga atoms have moved 1.5 Å away from it. At a charge of −1, with one unpaired electron and 63% of the atoms' spin on one C and one O, it has 1 O at 1.32 Å, and one O atom has moved 1.1 Å away from it. At a charge of −2, it has 1 O at 1.41 Å, and one O atom has moved 1.3 Å away from it.", "The defect's own relaxation in DD-RSH-CAM gained 0.12 eV at +4, 0.11 eV at +2, 0.09 eV at +1, 0.08 eV at 0, 0.10 eV at −1 and 0.12 eV at −2.", "The following capture's numbers are only for information, and aren't settled, since one of its two states isn't counted as stable. At a charge of −1 the defect can capture a hole from the valence-band top, which frees 5.03 eV. The atoms then move, by 2.7 amu^½ Å in mass-weighted distance, and give 1.59 eV to phonons, so the emission peaks at 3.44 eV. Of that relaxation, 0.39 eV is the correction for the cell's size, mostly for the ions' polarisation beyond it. The motion and its forces are only those within the cell. By the forces that set off that motion, the phonons' mean energy is 90 meV, and so the Huang–Rhys factor is 18. That makes the band 0.89 eV wide at half its height in the cold, and 0.92 eV at 300 K. The two states' parabolas cross 1.9 eV up, which is the classical barrier to capture without light. Any error in DD-RSH-CAM's gap passes into these energies. This capture is at the level (0/−1), 5.03 eV above the valence-band top and 0.87 eV below the conduction-band bottom. That isn't among the levels above, since the state at a charge of 0 misses being stable by 0.07 eV where it comes nearest. In that state, it has 1 O at 1.27 Å, and one O atom has moved 0.9 Å away from it.", "These further numbers aren't settled. A state at a charge of +3 isn't counted, since a carrier is held only weakly or loosely, and a distortion that wasn't calculated might trap it. If it is counted, then by DD-RSH-CAM's own states, at +4, +3, +2, +1, 0, −1 and −2, the metastable (+4/+3) lies 0.74 eV below the conduction-band bottom, and the uncounted state at a charge of +3 misses being stable by 0.99 eV.", "In our tests on oxides of Zn, Cd or main-group metals, DD-RSH-CAM's gap was usually wider than the measured one, in nine of them by 0.7 eV on average. So this gap may be too wide, and levels may lie nearer one edge or both than is given."]}, "run_times": ["HSE06 single point, with a search for lower states, in our DFT code, 2 runs (80 to 81 atoms): 10 to 14 s each on one H200.", "HSE06 relaxation, with a search for lower states, in our DFT code, 4 runs (80 to 81 atoms): 13 to 18 s each on one H200.", "HSE06 band edges of the host in our DFT code (10 atoms): 11 s on 16 vCPUs (AMD EPYC).", "HSE06 relaxation of the host's own cell in our DFT code (10 atoms): 19 s on 8 vCPUs (AMD EPYC).", "HSE06 relaxation, with a search for lower states, in our DFT code, 5 runs (81 atoms): 279 to 656 s each on 8 vCPUs (AMD EPYC, Intel Xeon).", "DD-RSH-CAM single point, with a search for lower states, in our DFT code, 2 runs (80 to 81 atoms): 13 to 18 s each on one H200.", "DD-RSH-CAM relaxation, with a search for lower states, in our DFT code, 5 runs (80 to 81 atoms): 13 to 29 s each on one H200.", "DD-RSH-CAM band edges of the host in our DFT code (10 atoms): 16 s on 16 vCPUs (AMD EPYC).", "DD-RSH-CAM relaxation of the host's own cell in our DFT code (10 atoms): 51 s on 8 vCPUs (AMD EPYC).", "DD-RSH-CAM band edges of the host in our DFT code (10 atoms): 34 s on 8 vCPUs (AMD EPYC).", "DD-RSH-CAM relaxation, with a search for lower states, in our DFT code, 4 runs (81 atoms): 509 to 1,368 s each on 8 vCPUs (AMD EPYC, Intel Xeon).", "HSE06 single point of a reference in our DFT code (4 atoms): 24 s on 8 vCPUs (AMD EPYC).", "r²SCAN single point, with a search for lower states, in our DFT code, 5 runs (80 to 81 atoms): 34 to 65 s each on 8 vCPUs (AMD EPYC, Intel Xeon).", "r²SCAN single point of a reference in our DFT code (4 atoms): 4 s on 8 vCPUs (AMD EPYC).", "G₀W₀ of the host in our DFT code (10 atoms): 5 s on 16 vCPUs (AMD EPYC).", "G₀W₀ of a doped supercell in our DFT code (81 atoms): 63 s on 16 vCPUs (AMD EPYC)."]}